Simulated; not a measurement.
{"formula": "BaPd(NO2)4·H2O", "space_group": "P2_1/c", "property": "effective masses", "method": {"name": "r²SCAN without spin–orbit coupling or phonons, as the bare bands' conductivity masses, averaged over each edge's carriers at 300 K", "program": "The DFT code and BoltzTraP2 26.3.1"}, "notes": ["A carrier's mass is the harmonic mean over directions.", "The distance to the next band is the least at one k-point, among the states within 0.1 eV of the edge.", "Coordinates of k are in the reciprocal axes of the conventional cell.", "The remaining notes are on the crystal's structure and ground state.", "In our tests on compounds of Rh, Ir, Pd, Pt or Au with oxygen or a halogen, the gap in r²SCAN was typically 30 to 50% narrower than HSE06's, which may itself be too wide."], "caution": "Some of these results are doubtful; see the notes after them.", "values": {"electron_mass_mₑ": 9.2, "electron_masses_by_direction_mₑ": {"along b": 5.6, "at 7° from a": 12, "at 7° from the normal to the ab plane": 16}, "electron_density_of_states_mass_mₑ": 8.8, "effective_density_of_conduction_states_at_300_K_per_cm3": 6.6e+20, "conduction_bottom_at": "near k = (0.06, 0, −0.23)", "distance_to_the_next_conduction_band_eV": 0.0, "hole_mass_mₑ": 11, "hole_masses_by_direction_mₑ": {"along b": 5.5, "at 2° from c": 13, "at 2° from the normal to the bc plane": 36}, "hole_density_of_states_mass_mₑ": 11, "effective_density_of_valence_states_at_300_K_per_cm3": 9.8e+20, "valence_top_at": "near k = (0.3, 0, −0.1)", "distance_to_the_next_valence_band_eV": 0.0}, "structure": {"cell": {"a": 10.621, "b": 7.545, "c": 14.119, "beta": 128.98}, "sites": [["Ba", "4e", 0.1953, 0.0861, 0.3162], ["Pd", "4e", 0.3685, 0.6036, 0.2465], ["N", "4e", 0.1694, 0.588, 0.2371], ["N", "4e", 0.2429, 0.5246, 0.0693], ["N", "4e", 0.4352, 0.1196, 0.2468], ["N", "4e", 0.4919, 0.1972, 0.0799], ["H", "4e", 0.0882, 0.0491, 0.9794], ["H", "4e", 0.1472, 0.6311, 0.4713], ["O", "4e", 0.055, 0.5515, 0.4264], ["O", "4e", 0.1102, 0.7246, 0.2441], ["O", "4e", 0.1015, 0.0548, 0.7206], ["O", "4e", 0.1933, 0.1282, 0.5354], ["O", "4e", 0.2317, 0.6315, -0.0025], ["O", "4e", 0.3219, 0.0135, 0.1854], ["O", "4e", 0.3737, 0.1156, -0.0052], ["O", "4e", 0.4338, 0.2326, 0.3095], ["O", "4e", 0.4811, 0.6501, 0.9374]], "relaxed_in": "r²SCAN", "starting_structure": "a calculated one from the Materials Project"}, "ground_state": {"method": "r²SCAN", "program": "dft", "energy_above_hull_meV_per_atom": 90, "magnetic_order": "none"}, "notes_on_the_results": {"notes": ["The remaining notes are on the crystal's structure and ground state.", "The crystal's relaxation moved far from the starting structure."], "on_the_method": {"known_error": "We have no test on bands as narrow as its electrons' and holes', whose masses depend strongly on the functional, and whose real carriers often hop as small polarons."}}, "run_times": {"this_property": ["r²SCAN single point with band energies, 6 runs (68 atoms, 12 k-points): from 14 s (bands at 22 k-points) to 5.3 min (bands at 320 k-points) on 16 vCPUs, summing to 12 min.", "BoltzTraP2, band interpolation and Boltzmann transport (68 atoms, 16 bands, 225 irreducible k-points): 5 s on 4 vCPUs (AMD EPYC).", "Together these used 3.3 vCPU-hours."]}}